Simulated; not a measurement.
{"formula": "CaMgSn2Se4", "space_group": "P2/m", "property": "spin–orbit splittings at the band edges", "method": {"name": "r²SCAN with spin–orbit coupling", "program": "dft", "known_error": "In our tests on 11 semiconductors with no atom heavier than tellurium, r²SCAN's split-off energies were typically 5% under the measured ones (in Carrier and Wei, arXiv:cond-mat/0403409), while its gaps are usually too narrow, and its spin splittings have had only one test against measurement (Sakano et al., arXiv:1205.3005)."}, "notes": ["The bands, and so the gap, were made self-consistent with spin–orbit coupling, with no atom moved.", "The crystal has an inversion, which with time reversal keeps every level twofold, so no band's spins are split.", "Coordinates of k are in the reciprocal axes of the conventional cell."], "caution": "The crystal's structure or ground state is in some doubt; see the notes after the results.", "values": {"r²SCAN_gap_without_the_coupling_eV": 0.6, "r²SCAN_gap_with_the_coupling_eV": 0.57, "valence_top_at": "zone-boundary point k = (0, 0, 0.5)", "conduction_bottom_at": "zone-boundary point k = (0.5, 0.5, 0)", "valence_spin_splitting_meV": 0, "valence_spin_splitting_coefficient_α_eV_Å": 0, "conduction_spin_splitting_meV": 0, "conduction_spin_splitting_coefficient_α_eV_Å": 0}, "structure": {"cell": {"a": 7.178, "b": 4.136, "c": 7.248, "beta": 109.24}, "sites": [["Ca", "1a", 0, 0, 0], ["Mg", "1e", 0.5, 0.5, 0], ["Sn", "1f", 0, 0.5, 0.5], ["Sn", "1g", 0.5, 0, 0.5], ["Se", "2m", 0.2669, 0, 0.7709], ["Se", "2n", 0.2547, 0.5, 0.2354]], "relaxed_in": "r²SCAN+rVV10", "starting_structure": "a calculated one from the Alexandria database"}, "ground_state": {"method": "r²SCAN+rVV10", "program": "dft", "energy_above_hull_meV_per_atom": 94, "magnetic_order": "none"}, "notes_on_the_results": {"notes": ["Without the coupling, neither edge is a threefold level that lies clear of the other bands, so no split-off energy is given.", "The remaining notes are on the crystal's structure and ground state.", "At its size, the gap in r²SCAN+rVV10 is typically 20 to 40% too narrow, by our tests, and can be under half the real one."]}, "run_times": {"this_property": ["r²SCAN single point, 2 runs (8 atoms): 8 s (54 k-points) and 14 s (200 k-points) on 4 vCPUs (AMD EPYC).", "r²SCAN single point with band energies (8 atoms, 120 k-points, bands at 194 k-points): 12 s on 16 vCPUs (AMD EPYC).", "r²SCAN single point with band energies, 2 runs (8 atoms, 120 k-points): 13 s (bands at 8 k-points) and 16 s (bands at 33 k-points) on 4 vCPUs (AMD EPYC).", "r²SCAN+SOC single point with band energies (8 atoms, 80 k-points, with a search for the band edges over many further k-points): 16 s on 16 vCPUs (AMD EPYC).", "Together these used 11 vCPU-minutes."]}}